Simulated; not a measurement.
{"formula": "AlTi4S8", "space_group": "F-43m", "property": "plasma frequency and Fermi velocity", "method": {"name": "r²SCAN", "program": "The DFT code and BoltzTraP2 26.3.1", "known_error": "In our tests on 28 metals, its plasma frequencies missed the measured ones by 13% in the median and were mostly too high, most of all in the magnets Fe and FeSn, at 1.7 and 2.6 times the measured."}, "notes": ["BoltzTraP2 interpolated the bands from 126 irreducible k-points. The sums over the Fermi surface are at 300 K, without spin–orbit coupling, averaged over magnetic domains. The plasma frequency is Drude's, unscreened. All electrons are taken to have one mean free path λ, which isn't calculated. Correlations that make electrons heavier are left out.", "These are the figures of the magnetic order that is given, and can change much with that order.", "The remaining notes are on the crystal's structure and ground state.", "Without a U, r²SCAN can turn an insulating sulfide or selenide with moments into a metal, as r²SCAN did GaV₄S₈ in our tests, though most such metals had no gap in HSE06 either.", "r²SCAN can give a metal moments that are too large, or that the real one lacks, and can choose the wrong order."], "structure": {"cell": {"a": 9.996}, "sites": [["Al", "4a", 0, 0, 0], ["Ti", "16e", 0.3875, 0.3875, 0.3875], ["S", "16e", 0.1312, 0.1312, 0.1312], ["S", "16e", 0.6242, 0.6242, 0.6242]], "relaxed_in": "r²SCAN", "starting_structure": "a calculated one, made by putting other elements into a structure from the Materials Project or the Crystallography Open Database and relaxing it with the learned potential PET-OMat"}, "values": {"plasma_frequency_eV": 0.85, "rms_fermi_velocity_1e5_m_per_s": 1.75, "resistivity_times_mean_free_path_1e-16_ohm_m2": 123}, "ground_state": {"method": "r²SCAN", "program": "dft", "energy_above_hull_meV_per_atom": 0, "magnetic_order": "antiferromagnetic"}, "notes_on_the_results": {"notes": ["On their own k-mesh, these sums have 0.17 states per eV and atom at the Fermi level."]}, "run_times": {"this_property": ["r²SCAN single point with band energies, 5 runs (26 atoms, 216 k-points, spin-polarised): from 32 s (bands at 24 k-points) to 2.9 min (bands at 320 k-points) on 16 vCPUs (AMD EPYC), summing to 8.3 min.", "BoltzTraP2, band interpolation and Boltzmann transport, 3 runs (26 atoms, 18 bands): from 2 s (54 irreducible k-points) to 5 s (126 irreducible k-points) on 4 vCPUs (AMD EPYC), summing to 10 s.", "Together these used 2.2 vCPU-hours."]}}